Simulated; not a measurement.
{"formula": "CoAs2O6", "space_group": "P-31m", "property": "vacancy", "of": {"defect": "O vacancy", "charge": 0}, "method": {"name": "r²SCAN+U (U = 2.3 eV on Co) supercell, relaxed in a fixed cell", "program": "dft", "known_error": ""}, "notes": ["It is in an antiferromagnetic supercell of 126 atoms that repeats every 10.2 Å.", "With a U, the energy of elemental O has a shift that is fitted to measured formation enthalpies.", "In the compound the chemical potential of O is at most its element's, and wherever it is lower, the vacancy costs less by as much.", "Only the neutral defect was calculated, though in a crystal with a gap a charged one may cost less.", "The remaining notes are on the crystal's structure and ground state.", "In our tests on oxides, the gap in r²SCAN with a U missed measured ones by 0.5 eV on average, and was about as often too wide as too narrow.", "r²SCAN+U can choose the wrong magnetic order, or give one to a crystal that really has none."], "caution": "Some of these results are doubtful; see the notes after them.", "structure": {"cell": {"a": 4.789, "c": 4.503}, "sites": [["Co", "1a", 0, 0, 0], ["As", "2d", "1/3", "2/3", 0.5], ["O", "6k", 0.3638, 0, 0.276]], "relaxed_in": "r²SCAN+U (U = 2.3 eV on Co)", "starting_structure": "a calculated one from the Materials Project"}, "values": {"formation_energy_with_its_atom_put_in_its_element_eV": 4.04, "element_as": "O₂'s fitted energy", "change_of_net_moment_muB": 0.0}, "ground_state": {"method": "r²SCAN+U", "program": "dft", "energy_above_hull_meV_per_atom": 0, "magnetic_order": "antiferromagnetic"}, "notes_on_the_results": {"notes": ["Relaxing moves the nearest atoms: 2 As by 0.05 Å inwards; 1 Co by 0.17 Å outwards.", "The crystal's gap in r²SCAN+U is 3.16 eV, and the vacancy leaves 2.0 electrons in it, about 0.7 eV above the valence band. Further filled levels lie up to about 0.1 eV above the valence band.", "Taken as a simple anion's, the vacancy frees two electrons. A U can hold them on single atoms, so relaxations were started with them on chosen atoms, and with none chosen. In the lowest, no single atom with a U takes up much of them. Every start ended in that state. Other placements may be lower.", "A learned potential (PET-OMat) gave DFT its first guess, and found no other low minimum by pushing the atoms around this vacancy."]}, "run_times": {"this_property": ["The learned potential PET-OMat, relaxations of a supercell with a vacancy (125 atoms, 1 defect position): 96 s on 16 vCPUs (Intel Xeon).", "r²SCAN+U relaxation in a fixed cell, 4 runs (8 k-points, spin-polarised): from 3.0 min (126 atoms, 5 steps) to 7.5 min (125 atoms, 6 steps) on 16 vCPUs (Intel Xeon), summing to 19 min.", "r²SCAN+U single point, 2 runs (18 atoms, spin-polarised): 22 s (56 k-points) and 33 s (84 k-points) on 4 vCPUs (Intel Xeon 6975P-C).", "r²SCAN+U single point (125 atoms, 12 k-points, spin-polarised): 2.9 min on 16 vCPUs (Intel Xeon).", "Together these used 6.4 vCPU-hours.", "Its runs, timed or not, include those on the perfect crystal, but not any shared ones behind its element's energy."]}}